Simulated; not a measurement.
{"film": "amorphous Ga₂O₃", "defect": "one added Cl", "series": "Added Cl atoms in amorphous Ga₂O₃, from site to site", "method": "Plane-wave PAW DFT in our DFT code, at the one k-point (¼, ¼, ¼) and at the film's own fixed lattice. r²SCAN found the structures, with the middle of a smooth cutoff at 330 eV in the searches and then at 540 eV. HSE06, DD-PBE0 and HISS are single points at those structures, at 510 eV. DD-PBE0 has 1/ε∞ = 0.307 of exact exchange, by the film's calculated ε∞, and HISS is a double range-separated hybrid. An even number of electrons was relaxed without spin, and then tested for a lower magnetic state in r²SCAN, but not in the hybrids. \"HSE06, relaxed\" is no single point, but has each structure converged again in HSE06. At each charge DFT relaxed starting structures about the site. Where a first round of those gave a form of the wanted sort, with an even number of electrons, a learned potential proposed more. The lowest form of that sort was taken, which needn't be the lowest in the cell. Where hops were searched, it then settled, step by step, into any lower minimum that it reaches with its charge kept, either over less than 0.2 eV or, if that minimum is no hop away, by a way no higher than its lowest hop. The film wasn't annealed about it. Only the ion Cl⁻ was searched, between the film's atoms or in the place of an O that it pushes out. The first starts lay within about 3.5 Å of the chosen O, and were followed wherever they relaxed to. A formation energy has the Fermi level at the same method's conduction edge, counts Cl from ½Cl₂ at rest, and has Kumagai and Oba's correction for a charge's images. The edges are from a 2×2×2 mesh through Γ. Electrons that spread over more than a quarter of the atoms are the band's, and give no value. Atoms' charges and spins, lengths and harmonic wavenumbers are r²SCAN's, the last with all but the defect's own atoms held. A free energy adds the ideal gases, those atoms' modes and an O₂'s spin states, less the chosen O's three modes for each O of the film that those atoms include or replace, and no other change in the film's vibrations or edges. To see whether the glass itself had relaxed, each of r²SCAN's forms was undone and relaxed, which can miss a gain. A form one hop away wasn't, and may include one. It's the end of a hop that was recorded, and others may end lower. In, Ga and Zn count as bonded to O, F or N within 2.65, 2.35 and 2.5 Å, and to Cl within 0.35 more. Two anions are bonded within 2.1 Å, or 2.3 with Cl. A metal's count of O leaves out an added O₂. Its bond to O is broken or made if it passes that length by 0.15 Å on both sides. Coordinates are in Å from the middle of the defect's anions, or from the O that has most of a lone hole, as are a form's distances to the chosen site and to other forms. The film's change leaves out any atom that is added or taken out, with its bonds.", "film's_making": "The film is modelled by 8 cubic, periodic and stoichiometric cells of 180 atoms, with no surface and no hydrogen of their own. A learned potential cooled each from a melt, at 10 K/ps from 1,900 to 700 K, at no pressure. r²SCAN relaxed the cells to zero pressure, though a cube keeps a shear stress of about 1 GPa, and aged them: it put a vacancy (neutral, and +2) or a proton at each O, or a hydride beside each metal atom, relaxed, undid that and relaxed again, and kept any form that was over 0.04 eV lower with no O–O or metal–metal bond. A wider search can still find lower ones. A sputtered or ALD film isn't made so, and its structure may differ.", "known_errors": "At 30 sites of ten such defects in three compositions, r²SCAN's search was repeated with up to twice the starts and other random shakes. Of their 55 forms, 51 kept their energy within 0.05 eV. The other four differed by 0.3 to 0.5 eV (20 to 35% of r²SCAN's mean gap), two each way, so a search can miss a lower form. In cells four times as large, relaxed again in r²SCAN at the lower cutoff and with no new search, 55 formation energies moved by 0.13 eV, and 39 levels by 0.12 (root mean squares; both about 9% of that gap). Those of charged added O, of two holes and of two trapped electrons moved by up to 0.5. At the same structures, 16 r²SCAN levels differed in VASP by 0.04 eV, and 47 formation energies by 0.08 (root mean squares; 3 and 6% of that gap).", "lab_check": "No energy or level of this defect in an amorphous film was compared with a measurement, so those and their trends with composition are unchecked. In crystals, the enthalpies of making ZnCl₂, GaCl₃ and InCl₃ from their metals' oxides and Cl₂, with O₂ given off, were compared with measured ones, at 298 K and with r²SCAN's harmonic modes. HSE06's were 0.06 eV off for each Cl (a root mean square; 25% of these small enthalpies), within our bar of 0.2 eV, r²SCAN's 28%, DD-PBE0's 24% and HISS's 9%. HSE06's changes between metals were off by 12% of the measured changes, within our bar of 50%. None has dispersion, which would lower these open crystals, so errors may cancel there. HSE06's gap of amorphous InGaZnO₄ is 21% under measured ones, and DD-PBE0's and HISS's are 8 to 9% over.", "cell": {"atoms": "Ga72 O108", "side_Å": 12.87, "film's_density_g/cm³": 5.26}, "site": "cell 5, site 136, an O that was chosen at random, apart from its cell's others", "cell's_gap_eV": {"r²SCAN": 2.28, "HSE06": 3.43, "DD-PBE0": 4.73, "HISS": 4.48, "HSE06, relaxed": 3.5}, "calculated_static_permittivity_in_the_correction": 11.1, "charges": [{"charge": "−1", "starting_structures": "63", "it_is": "a chloride ion", "its_anions": [{"atom": "Cl", "its_metals_(and_how_many_O_each_has)": "Ga at 2.31 Å (3 O), Ga at 2.35 Å (4 O)", "Bader_charge_e": -0.62}], "from_the_chosen_site_Å": 3.4, "film's_change": {"furthest_move": "O by 3.07 Å", "move_over_0.5_Å": "5 O and 1 Ga", "bonds_broken": "4 Ga–O", "bonds_made": "4 Ga–O"}, "atoms_within_3.5_Å_xyz": "Cl 0.00 0.00 0.00; Ga 1.06 1.38 1.51; Ga -1.69 -0.45 1.56; O 0.84 -2.83 0.00; O -2.72 0.96 0.76; O 0.53 -1.38 -2.76; O 0.13 2.86 1.39; O 2.68 1.63 0.62; O -0.77 -1.96 2.43; O 2.25 -1.37 1.92; O 0.92 0.53 3.12; Ga 0.98 0.36 -3.19; O -0.42 1.55 -3.01; O -2.98 -1.55 0.66; O 2.42 0.98 -2.21; Ga 1.49 -2.60 -1.70; Ga 0.93 -2.67 1.98", "its_own_atoms'_wavenumbers_cm⁻¹": [267, 236, 159], "formation_energy_eV": {"r²SCAN": -1.47, "HSE06": -1.45, "DD-PBE0": -2.08, "HISS": -2.05, "HSE06, relaxed": -1.47}, "of_which_the_images'_correction_in_r²SCAN_eV": 0.11, "to_add_for_a_free_energy_eV": {"against": "1 bar of Cl₂"}}], "note_on_the_runs": "A run of rough relaxations has up to four, with the time of all and the steps of the longest.", "run_times": ["rough r²SCAN relaxations of a search, in our DFT code, 20 runs (180 to 181 atoms): 96 to 3,561 s each on 4 vCPUs (AMD EPYC, Intel Xeon).", "relaxations with a learned potential, and not DFT (181 atoms): 6 s on one shared H100.", "r²SCAN relaxation and single point, in our DFT code (181 atoms): 214 s on 8 vCPUs (AMD EPYC).", "single points in HSE06, DD-PBE0, HISS, with the search for lower states, in our DFT code (181 atoms): 45 s on one H100.", "HSE06 relaxation and single point, in our DFT code (181 atoms): 23 s on one H100.", "r²SCAN force constants by finite differences, in our DFT code, 2 runs (180 to 181 atoms): 197 to 277 s each on 8 vCPUs (AMD EPYC).", "the molecule Cl₂ in each method, with its modes, in our DFT code (2 atoms): 120 s on 8 vCPUs (AMD EPYC).", "rough r²SCAN relaxations of a search, in our DFT code (180 atoms): 56 s on 8 vCPUs (AMD EPYC).", "r²SCAN relaxation and single point, in our DFT code (180 atoms): 20 s on one H200.", "single points in HSE06, DD-PBE0, HISS, with the search for lower states, in our DFT code (180 atoms): 40 s on one H200.", "HSE06 relaxation and single point, in our DFT code (180 atoms): 26 s on one H200.", "single points in r²SCAN, HSE06, DD-PBE0, HISS, with the search for lower states, in our DFT code (180 atoms): 137 s on one H200.", "single points in HSE06, with the search for lower states, in our DFT code (180 atoms): 42 s on one H200."]}